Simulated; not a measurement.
{"formula": "TaV4W", "space_group": "F-43m", "property": "surface energy and work function", "of": {"face": "(3 1 1)", "terminations": ["V, with Ta at 0.79 Å beneath it as cut", "W, with 3 V at 0.26 Å beneath it as cut"]}, "method": {"name": "r²SCAN on a slab", "program": "dft", "known_error": "In our r²SCAN tests, work functions were 0.2 eV too low on average and up to 0.7 (37 faces of 16 crystals), and five elements' mean surface energies within 21% of measurement; compounds' are untested."}, "notes": ["The surface stress is rough: in our test on one face of a metal, it went from 0.8 to 1.9 N/m with the mesh and the thickness.", "The slab's two sides differ, so its energy and stress are their means, and any pair of numbers is in the order of the terminations.", "The slab is bare and stoichiometric. A learned potential (PET-OMat) chose its cut and starting positions, from which r²SCAN relaxed it, with its middle held. A reconstruction may have been missed, and no other thickness was tried.", "The values leave out spin–orbit coupling."], "structure": {"cell": {"a": 7.029}, "sites": [["Ta", "4a", 0, 0, 0], ["V", "16e", 0.625, 0.625, 0.625], ["W", "4c", 0.25, 0.25, 0.25]], "relaxed_in": "r²SCAN", "starting_structure": "a calculated one from the Open Quantum Materials Database", "slab": {"atoms": 30, "thickness_A": 10.6, "surface_cell": {"a": 4.97, "b": 8.61, "gamma": 106.8}}}, "values": {"mean_surface_energy_J_per_m2": 3.24, "work_function_eV": [3.95, 4.18], "mean_tensile_surface_stress_averaged_over_directions_N_per_m": 3.6, "outer_atoms_move_out_from_slab_middle_A": [{"V": -0.16}, {"W": -0.3}]}, "ground_state": {"method": "r²SCAN", "program": "dft", "energy_above_hull_meV_per_atom": 0, "magnetic_order": "none"}, "notes_on_the_results": {"notes": ["The cut breaks 19.5 Ta–V (2.91 Å), 17.1 V–V (2.48 to 2.49 Å), 17.1 V–W (2.91 Å) and 7.3 Ta–W (3.04 Å) bonds per nm², for the two new faces together.", "Another cut of this face gives 3.27 J/m², as the mean of its two sides."]}, "run_times": {"this_property": ["The learned potential PET-OMat, first guess at the structure, which DFT may not use (6 atoms): 9 s on 4 vCPUs (Intel Xeon).", "The learned potential PET-OMat, screening and relaxations of candidate slabs, 3 runs (at most 112 atoms): from 39 s (1 face) to 1.7 min (7 faces) on 16 vCPUs, summing to 3.3 min.", "r²SCAN relaxation in a fixed cell, 7 runs (cell with vacuum): from 20 s (24 atoms, 64 k-points, 5 steps) to 3.2 min (30 atoms, 64 k-points, 8 steps) on 16 vCPUs, summing to 10 min.", "r²SCAN single point, 9 runs: from 24 s (24 atoms, 121 k-points, cell with vacuum) to 90 s (48 atoms, 66 k-points, cell with vacuum) on 16 vCPUs, summing to 7.7 min.", "r²SCAN single point, 3 runs (6 atoms): from 51 s (1,936 k-points) to 3.3 min (3,751 k-points) on 4 vCPUs, summing to 5.0 min.", "Together these used 6.1 vCPU-hours.", "These runs were for 7 cuts of its faces together."]}}